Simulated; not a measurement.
{"formula": "Na2Ag2Br5", "space_group": "Ima2", "property": "plasma frequency and Fermi velocity", "method": {"name": "r²SCAN+rVV10", "program": "The DFT code and BoltzTraP2 26.3.1", "known_error": "In our tests on 28 metals, its plasma frequencies missed the measured ones by 13% in the median and were mostly too high, most of all in the magnets Fe and FeSn, at 1.7 and 2.6 times the measured."}, "notes": ["BoltzTraP2 interpolated the bands from 503 irreducible k-points. The sums over the Fermi surface are at 300 K, without spin–orbit coupling. The plasma frequency is Drude's, unscreened. All electrons are taken to have one mean free path λ, which isn't calculated. Correlations that make electrons heavier are left out."], "caution": "The crystal's structure or ground state is in some doubt; see the notes after the results.", "structure": {"cell": {"a": 17.629, "b": 7.57, "c": 7.563}, "sites": [["Na", "8c", 0.1076, 0.0543, 0], ["Ag", "4a", 0, 0, 0.4052], ["Ag", "4b", 0.25, 0.5988, 0.0534], ["Br", "4b", 0.25, 0.5834, 0.4005], ["Br", "8c", 0.0308, 0.7546, 0.6567], ["Br", "8c", 0.1454, 0.0962, 0.3823]], "relaxed_in": "r²SCAN+rVV10", "starting_structure": "a calculated one from the Alexandria database"}, "values": {"plasma_frequency_eV": 1.85, "rms_fermi_velocity_1e5_m_per_s": 3.21, "resistivity_times_mean_free_path_1e-16_ohm_m2": 48.7, "lowest_plasma_frequency_eV": 1.77, "highest_plasma_frequency_eV": 1.91, "resistivity_times_mean_free_path_along_best_axis_1e-16_ohm_m2": 44.2, "resistivity_times_mean_free_path_along_worst_axis_1e-16_ohm_m2": 53.8}, "ground_state": {"method": "r²SCAN+rVV10", "program": "dft", "energy_above_hull_meV_per_atom": 65, "magnetic_order": "none"}, "notes_on_the_results": {"notes": ["The plasma frequency is 1.91 eV along c, 1.86 along a and 1.77 along b, with a root mean square of 1.85. On their own k-mesh, these sums have 0.36 states per eV and atom at the Fermi level.", "The resistivity times λ is 44.2 × 10⁻¹⁶ Ω m² along a, 49.0 along c and 53.8 along b, with a harmonic mean of 48.7.", "The remaining notes are on the crystal's structure and ground state.", "By the formula's charges, there are holes on its Ag or its anions, which r²SCAN+rVV10 may spread too far. So the real crystal may have moments or a gap, as most other salts with such holes do in our calculations."]}, "run_times": {"this_property": ["r²SCAN+rVV10 single point with band energies, 7 runs (18 atoms, 120 k-points): from 28 s (bands at 77 k-points) to 2.2 min (bands at 320 k-points) on 16 vCPUs (Intel Xeon), summing to 9.6 min.", "BoltzTraP2, band interpolation and Boltzmann transport, 4 runs (18 atoms, 5 bands): from 2 s (32 irreducible k-points) to 3 s (503 irreducible k-points) on 4 vCPUs (Intel Xeon), summing to 10 s.", "Together these used 2.6 vCPU-hours."]}}